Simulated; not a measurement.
{"series": "Single H atoms in oxygen vacancies in amorphous In–Ga–Sn–Zn oxide (In:Ga:Sn:Zn = 2:1:1:2)", "what_changes": "the site, named by the metals about the O that was taken out", "about": "These values are gathered from the members' own records, and the series may have further members that aren't given here. A pair of members is compared in the methods that have both. The methods disagree on it if two put it in opposite orders, each by more than any stated margin, and it's otherwise too close to tell if one is within that margin. Signs are counted likewise. A percentage is null where the mean size is within the margin. Agreement between methods doesn't show that they're right.", "quantities": [{"quantity": "the level (+1/−1) from the conduction edge, in eV", "methods_and_checks": ["Plane-wave PAW DFT, in periodic amorphous cells of 52 to 72 metal atoms that a learned potential quenched and r²SCAN relaxed. r²SCAN found the structures, and the hybrids are single points there. DD-PBE0 has 1/ε∞ of exact exchange, and HISS is a double range-separated hybrid. \"HSE06, relaxed\" is no single point, but has each structure converged again in HSE06. At each charge DFT relaxed starting structures about the site, and for a full shell that stayed there a learned potential proposed more. The lowest form at the site was taken, which needn't be the lowest in the cell. Where hops were searched, it then settled, step by step, into any lower minimum that it reaches with its electrons kept, either over less than 0.2 eV or, if that minimum is no hop away, by a way no higher than its lowest hop. Values are for the settled form unless they say otherwise. Only forms with the H on metal were searched, and a hydroxyl beside trapped electrons may lie lower, as one did by 1.1 eV in r²SCAN in a cell of amorphous SnO₂. Further electrons count as the defect's if a metal within 4.2 Å of the H has a good share of them, so their trap may be a new bond beside it. Some starts at −1 moved metals, an O or the H by 1 to 3 Å to make room for one, and how fast such a form arises is unknown. The learned potential followed up only the first round of those starts, and only where that gave a new or lower form. A formation energy has the Fermi level at the conduction edge, counts O from ½O₂ and H from ½H₂ at rest, and has Kumagai and Oba's correction for a charge's images. A level (q/q′) is the Fermi level at which those charges tie. Levels are counted from the same method's conduction edge in the perfect cell, with its atoms at rest, so a negative one is in the gap and a positive one in the band. A site that has no such form, as one that traps nothing, has no value. A random sample of defects was repeated, across some tens of amorphous oxides of In or Sn with various other cations. From each method's conduction edge, 136 levels lay on average 0.53 eV higher in r²SCAN than in the RPA with G₀W₀'s edge, and 0.38 higher in HSE06 (20 and 14% of G₀W₀'s gap). DD-PBE0's and HISS's differed from the RPA's by 2 and 4% of it (root mean squares), though their gaps are 19 and 23% wider. None of those was a one-electron level, or that of a hydroxyl's own search. Shallow forms may ionise in a larger cell. Nothing that this method gives for defects in this film has been checked against measurements. Against six measured amorphous oxides with Sn or Mg, HSE06's gaps were on average 31% too narrow, and HISS's and DD-PBE0's 12 and 15% off (root mean squares). What follows is of the same method in oxides of In, Ga and Zn alone. We found no measured thermodynamic level or formation energy of this defect in an amorphous film, so those and their trends with composition are unchecked. In crystalline ZnO, r²SCAN makes H on an O site a shallow donor, as is observed. Five of hydrogen's harmonic wavenumbers in crystalline ZnO and In₂O₃ were 5.3% from measured ones in r²SCAN (root mean square, with the stretches' anharmonicity taken out), which just misses our bar of 5%. This defect's two were 8% low and 5% high. HSE06's gap of amorphous InGaZnO₄ is 21% under measured ones, and DD-PBE0's and HISS's are 8 to 9% over."], "members": [{"member": "cell 1, site 135 (InSn2Zn)", "r²SCAN": 0.93, "HSE06": 0.71, "DD-PBE0": 0.37, "HISS": 0.32, "HSE06, relaxed": 0.68}, {"member": "cell 1, site 73 (In2GaZn)", "note": "Its trapped form is shallow in r²SCAN.", "r²SCAN": 0.81, "HSE06": 0.61, "DD-PBE0": 0.28, "HISS": 0.27, "HSE06, relaxed": 0.57}, {"member": "cell 2, site 144 (In3)", "note": "Its trapped form is shallow in r²SCAN.", "r²SCAN": 0.86, "HSE06": 0.7, "DD-PBE0": 0.37, "HISS": 0.48, "HSE06, relaxed": 0.66}, {"member": "cell 2, site 86 (In2Ga)", "note": "Its trapped form is shallow in r²SCAN.", "r²SCAN": 0.99, "HSE06": 0.82, "DD-PBE0": 0.49, "HISS": 0.55, "HSE06, relaxed": 0.77}, {"member": "cell 3, site 115 (InGaZn2)", "r²SCAN": 0.95, "HSE06": 0.75, "DD-PBE0": 0.41, "HISS": 0.39, "HSE06, relaxed": 0.71}, {"member": "cell 3, site 72 (Sn2Zn)", "r²SCAN": 0.39, "HSE06": 0.15, "DD-PBE0": -0.2, "HISS": -0.27, "HSE06, relaxed": 0.1}, {"member": "cell 4, site 111 (InGa2Zn)", "note": "Its trapped form is shallow in r²SCAN.", "r²SCAN": 1.17, "HSE06": 1.0, "DD-PBE0": 0.67, "HISS": 0.72, "HSE06, relaxed": 0.96}, {"member": "cell 4, site 74 (In2GaZn)", "note": "Its trapped form is shallow in r²SCAN.", "r²SCAN": 1.24, "HSE06": 1.05, "DD-PBE0": 0.71, "HISS": 0.74, "HSE06, relaxed": 1.01}, {"member": "cell 5, site 68 (InGaSn)", "r²SCAN": 1.0, "HSE06": 0.81, "DD-PBE0": 0.47, "HISS": 0.46, "HSE06, relaxed": 0.76}, {"member": "cell 5, site 96 (In2Sn)", "note": "Its trapped form is shallow in r²SCAN.", "r²SCAN": 1.07, "HSE06": 0.96, "DD-PBE0": 0.64, "HISS": 0.79, "HSE06, relaxed": 0.91}, {"member": "cell 6, site 74 (In2SnZn)", "note": "Its trapped form is shallow in r²SCAN.", "r²SCAN": 0.81, "HSE06": 0.63, "DD-PBE0": 0.3, "HISS": 0.31, "HSE06, relaxed": 0.59}, {"member": "cell 6, site 81 (In2GaZn)", "note": "Its defect led to a lower form of the cell. Its trapped form is shallow in r²SCAN.", "r²SCAN": 0.84, "HSE06": 0.71, "DD-PBE0": 0.38, "HISS": 0.45, "HSE06, relaxed": 0.66}], "agreement": {"margin": 0.05, "all methods": {"on_each_member's_sign": {"agree": 11, "disagree": 1}, "on_each_pair's_order": {"agree": 45, "disagree": 5, "too_close_to_tell": 16}}, "HSE06 against r²SCAN": {"on_each_member's_sign": {"agree": 12, "disagree": 0}, "on_each_pair's_order": {"agree": 50, "disagree": 0, "too_close_to_tell": 16}, "mean_difference": -0.18, "mean_absolute_difference_as_percent_of_the_mean_size": 19.5, "mean_absolute_difference_in_changes_between_members_as_percent_of_their_mean_size": 17.5}, "DD-PBE0 against r²SCAN": {"on_each_member's_sign": {"agree": 11, "disagree": 1}, "on_each_pair's_order": {"agree": 50, "disagree": 0, "too_close_to_tell": 16}, "mean_difference": -0.514, "mean_absolute_difference_as_percent_of_the_mean_size": 55.8, "mean_absolute_difference_in_changes_between_members_as_percent_of_their_mean_size": 20.9}, "HISS against r²SCAN": {"on_each_member's_sign": {"agree": 11, "disagree": 1}, "on_each_pair's_order": {"agree": 45, "disagree": 5, "too_close_to_tell": 16}, "mean_difference": -0.487, "mean_absolute_difference_as_percent_of_the_mean_size": 52.9, "mean_absolute_difference_in_changes_between_members_as_percent_of_their_mean_size": 52.6}, "HSE06, relaxed against r²SCAN": {"on_each_member's_sign": {"agree": 12, "disagree": 0}, "on_each_pair's_order": {"agree": 50, "disagree": 0, "too_close_to_tell": 16}, "mean_difference": -0.223, "mean_absolute_difference_as_percent_of_the_mean_size": 24.2, "mean_absolute_difference_in_changes_between_members_as_percent_of_their_mean_size": 16.4}}}, {"quantity": "the level (+1/−1) from the conduction edge once each charge has made the most downhill of its lowest few hops, if any, in eV", "methods_and_checks": ["Plane-wave PAW DFT, in periodic amorphous cells of 52 to 72 metal atoms that a learned potential quenched and r²SCAN relaxed. r²SCAN found the structures, and the hybrids are single points there. DD-PBE0 has 1/ε∞ of exact exchange, and HISS is a double range-separated hybrid. \"HSE06, relaxed\" is no single point, but has each structure converged again in HSE06. At each charge DFT relaxed starting structures about the site, and for a full shell that stayed there a learned potential proposed more. The lowest form at the site was taken, which needn't be the lowest in the cell. Where hops were searched, it then settled, step by step, into any lower minimum that it reaches with its electrons kept, either over less than 0.2 eV or, if that minimum is no hop away, by a way no higher than its lowest hop. Values are for the settled form unless they say otherwise. Only forms with the H on metal were searched, and a hydroxyl beside trapped electrons may lie lower, as one did by 1.1 eV in r²SCAN in a cell of amorphous SnO₂. Further electrons count as the defect's if a metal within 4.2 Å of the H has a good share of them, so their trap may be a new bond beside it. Some starts at −1 moved metals, an O or the H by 1 to 3 Å to make room for one, and how fast such a form arises is unknown. The learned potential followed up only the first round of those starts, and only where that gave a new or lower form. A formation energy has the Fermi level at the conduction edge, counts O from ½O₂ and H from ½H₂ at rest, and has Kumagai and Oba's correction for a charge's images. A level (q/q′) is the Fermi level at which those charges tie. Levels are counted from the same method's conduction edge in the perfect cell, with its atoms at rest, so a negative one is in the gap and a positive one in the band. A site that has no such form, as one that traps nothing, has no value. A random sample of defects was repeated, across some tens of amorphous oxides of In or Sn with various other cations. From each method's conduction edge, 136 levels lay on average 0.53 eV higher in r²SCAN than in the RPA with G₀W₀'s edge, and 0.38 higher in HSE06 (20 and 14% of G₀W₀'s gap). DD-PBE0's and HISS's differed from the RPA's by 2 and 4% of it (root mean squares), though their gaps are 19 and 23% wider. None of those was a one-electron level, or that of a hydroxyl's own search. Shallow forms may ionise in a larger cell. Nothing that this method gives for defects in this film has been checked against measurements. Against six measured amorphous oxides with Sn or Mg, HSE06's gaps were on average 31% too narrow, and HISS's and DD-PBE0's 12 and 15% off (root mean squares). What follows is of the same method in oxides of In, Ga and Zn alone. We found no measured thermodynamic level or formation energy of this defect in an amorphous film, so those and their trends with composition are unchecked. In crystalline ZnO, r²SCAN makes H on an O site a shallow donor, as is observed. Five of hydrogen's harmonic wavenumbers in crystalline ZnO and In₂O₃ were 5.3% from measured ones in r²SCAN (root mean square, with the stretches' anharmonicity taken out), which just misses our bar of 5%. This defect's two were 8% low and 5% high. HSE06's gap of amorphous InGaZnO₄ is 21% under measured ones, and DD-PBE0's and HISS's are 8 to 9% over."], "members": [{"member": "cell 1, site 135 (InSn2Zn)", "r²SCAN": 0.93, "HSE06": 0.71, "DD-PBE0": 0.37, "HISS": 0.32, "HSE06, relaxed": 0.68}, {"member": "cell 1, site 73 (In2GaZn)", "note": "Its trapped form is shallow in r²SCAN.", "r²SCAN": 1.13, "HSE06": 0.95, "DD-PBE0": 0.62, "HISS": 0.56, "HSE06, relaxed": 0.92}, {"member": "cell 2, site 144 (In3)", "note": "Its trapped form is shallow in r²SCAN.", "r²SCAN": 0.86, "HSE06": 0.7, "DD-PBE0": 0.37, "HISS": 0.48, "HSE06, relaxed": 0.66}, {"member": "cell 2, site 86 (In2Ga)", "note": "Its trapped form is shallow in r²SCAN.", "r²SCAN": 0.99, "HSE06": 0.82, "DD-PBE0": 0.49, "HISS": 0.55, "HSE06, relaxed": 0.77}, {"member": "cell 3, site 115 (InGaZn2)", "r²SCAN": 0.95, "HSE06": 0.75, "DD-PBE0": 0.41, "HISS": 0.39, "HSE06, relaxed": 0.71}, {"member": "cell 3, site 72 (Sn2Zn)", "r²SCAN": 0.39, "HSE06": 0.15, "DD-PBE0": -0.2, "HISS": -0.27, "HSE06, relaxed": 0.1}, {"member": "cell 4, site 111 (InGa2Zn)", "note": "Its trapped form is shallow in r²SCAN.", "r²SCAN": 1.17, "HSE06": 1.0, "DD-PBE0": 0.67, "HISS": 0.72, "HSE06, relaxed": 0.96}, {"member": "cell 4, site 74 (In2GaZn)", "note": "Its trapped form is shallow in r²SCAN.", "r²SCAN": 1.24, "HSE06": 1.05, "DD-PBE0": 0.71, "HISS": 0.74, "HSE06, relaxed": 1.01}, {"member": "cell 5, site 68 (InGaSn)", "r²SCAN": 1.06, "HSE06": 0.96, "DD-PBE0": 0.62, "HISS": 0.6, "HSE06, relaxed": 0.91}, {"member": "cell 5, site 96 (In2Sn)", "note": "Its trapped form is shallow in r²SCAN.", "r²SCAN": 1.07, "HSE06": 0.96, "DD-PBE0": 0.64, "HISS": 0.79, "HSE06, relaxed": 0.91}, {"member": "cell 6, site 74 (In2SnZn)", "note": "Its trapped form is shallow in r²SCAN.", "r²SCAN": 0.99, "HSE06": 0.82, "DD-PBE0": 0.47, "HISS": 0.36, "HSE06, relaxed": 0.78}, {"member": "cell 6, site 81 (In2GaZn)", "note": "Its defect led to a lower form of the cell. Its trapped form is shallow in r²SCAN.", "r²SCAN": 0.84, "HSE06": 0.71, "DD-PBE0": 0.38, "HISS": 0.45, "HSE06, relaxed": 0.66}], "agreement": {"margin": 0.05, "all methods": {"on_each_member's_sign": {"agree": 11, "disagree": 1}, "on_each_pair's_order": {"agree": 44, "disagree": 8, "too_close_to_tell": 14}}, "HSE06 against r²SCAN": {"on_each_member's_sign": {"agree": 12, "disagree": 0}, "on_each_pair's_order": {"agree": 50, "disagree": 0, "too_close_to_tell": 16}, "mean_difference": -0.17, "mean_absolute_difference_as_percent_of_the_mean_size": 17.6, "mean_absolute_difference_in_changes_between_members_as_percent_of_their_mean_size": 21.0}, "DD-PBE0 against r²SCAN": {"on_each_member's_sign": {"agree": 11, "disagree": 1}, "on_each_pair's_order": {"agree": 50, "disagree": 0, "too_close_to_tell": 16}, "mean_difference": -0.506, "mean_absolute_difference_as_percent_of_the_mean_size": 52.2, "mean_absolute_difference_in_changes_between_members_as_percent_of_their_mean_size": 24.1}, "HISS against r²SCAN": {"on_each_member's_sign": {"agree": 11, "disagree": 1}, "on_each_pair's_order": {"agree": 45, "disagree": 8, "too_close_to_tell": 13}, "mean_difference": -0.494, "mean_absolute_difference_as_percent_of_the_mean_size": 51.0, "mean_absolute_difference_in_changes_between_members_as_percent_of_their_mean_size": 59.0}, "HSE06, relaxed against r²SCAN": {"on_each_member's_sign": {"agree": 12, "disagree": 0}, "on_each_pair's_order": {"agree": 50, "disagree": 0, "too_close_to_tell": 16}, "mean_difference": -0.212, "mean_absolute_difference_as_percent_of_the_mean_size": 21.9, "mean_absolute_difference_in_changes_between_members_as_percent_of_their_mean_size": 19.4}}}, {"quantity": "the formation energy at charge +1, in eV", "methods_and_checks": ["Plane-wave PAW DFT, in periodic amorphous cells of 52 to 72 metal atoms that a learned potential quenched and r²SCAN relaxed. r²SCAN found the structures, and the hybrids are single points there. DD-PBE0 has 1/ε∞ of exact exchange, and HISS is a double range-separated hybrid. \"HSE06, relaxed\" is no single point, but has each structure converged again in HSE06. At each charge DFT relaxed starting structures about the site, and for a full shell that stayed there a learned potential proposed more. The lowest form at the site was taken, which needn't be the lowest in the cell. Where hops were searched, it then settled, step by step, into any lower minimum that it reaches with its electrons kept, either over less than 0.2 eV or, if that minimum is no hop away, by a way no higher than its lowest hop. Values are for the settled form unless they say otherwise. Only forms with the H on metal were searched, and a hydroxyl beside trapped electrons may lie lower, as one did by 1.1 eV in r²SCAN in a cell of amorphous SnO₂. Further electrons count as the defect's if a metal within 4.2 Å of the H has a good share of them, so their trap may be a new bond beside it. Some starts at −1 moved metals, an O or the H by 1 to 3 Å to make room for one, and how fast such a form arises is unknown. The learned potential followed up only the first round of those starts, and only where that gave a new or lower form. A formation energy has the Fermi level at the conduction edge, counts O from ½O₂ and H from ½H₂ at rest, and has Kumagai and Oba's correction for a charge's images. A level (q/q′) is the Fermi level at which those charges tie. Levels are counted from the same method's conduction edge in the perfect cell, with its atoms at rest, so a negative one is in the gap and a positive one in the band. A site that has no such form, as one that traps nothing, has no value. A random sample of defects was repeated, across some tens of amorphous oxides of In or Sn with various other cations. From each method's conduction edge, 136 levels lay on average 0.53 eV higher in r²SCAN than in the RPA with G₀W₀'s edge, and 0.38 higher in HSE06 (20 and 14% of G₀W₀'s gap). DD-PBE0's and HISS's differed from the RPA's by 2 and 4% of it (root mean squares), though their gaps are 19 and 23% wider. None of those was a one-electron level, or that of a hydroxyl's own search. Shallow forms may ionise in a larger cell. Nothing that this method gives for defects in this film has been checked against measurements. Against six measured amorphous oxides with Sn or Mg, HSE06's gaps were on average 31% too narrow, and HISS's and DD-PBE0's 12 and 15% off (root mean squares). What follows is of the same method in oxides of In, Ga and Zn alone. We found no measured thermodynamic level or formation energy of this defect in an amorphous film, so those and their trends with composition are unchecked. In crystalline ZnO, r²SCAN makes H on an O site a shallow donor, as is observed. Five of hydrogen's harmonic wavenumbers in crystalline ZnO and In₂O₃ were 5.3% from measured ones in r²SCAN (root mean square, with the stretches' anharmonicity taken out), which just misses our bar of 5%. This defect's two were 8% low and 5% high. HSE06's gap of amorphous InGaZnO₄ is 21% under measured ones, and DD-PBE0's and HISS's are 8 to 9% over."], "members": [{"member": "cell 1, site 135 (InSn2Zn)", "r²SCAN": 3.15, "HSE06": 3.06, "DD-PBE0": 3.41, "HISS": 3.69, "HSE06, relaxed": 3.09}, {"member": "cell 1, site 73 (In2GaZn)", "r²SCAN": 3.55, "HSE06": 3.64, "DD-PBE0": 4.01, "HISS": 4.47, "HSE06, relaxed": 3.67}, {"member": "cell 2, site 144 (In3)", "r²SCAN": 2.82, "HSE06": 2.74, "DD-PBE0": 3.07, "HISS": 3.16, "HSE06, relaxed": 2.73}, {"member": "cell 2, site 86 (In2Ga)", "r²SCAN": 3.24, "HSE06": 3.23, "DD-PBE0": 3.58, "HISS": 3.91, "HSE06, relaxed": 3.26}, {"member": "cell 3, site 115 (InGaZn2)", "r²SCAN": 2.85, "HSE06": 2.86, "DD-PBE0": 3.22, "HISS": 3.51, "HSE06, relaxed": 2.88}, {"member": "cell 3, site 72 (Sn2Zn)", "r²SCAN": 3.28, "HSE06": 3.33, "DD-PBE0": 3.69, "HISS": 4.07, "HSE06, relaxed": 3.35}, {"member": "cell 4, site 111 (InGa2Zn)", "r²SCAN": 3.56, "HSE06": 3.55, "DD-PBE0": 3.91, "HISS": 4.2, "HSE06, relaxed": 3.58}, {"member": "cell 4, site 74 (In2GaZn)", "r²SCAN": 2.59, "HSE06": 2.52, "DD-PBE0": 2.87, "HISS": 3.05, "HSE06, relaxed": 2.56}, {"member": "cell 5, site 68 (InGaSn)", "r²SCAN": 2.73, "HSE06": 2.71, "DD-PBE0": 3.07, "HISS": 3.39, "HSE06, relaxed": 2.76}, {"member": "cell 5, site 96 (In2Sn)", "r²SCAN": 2.28, "HSE06": 2.15, "DD-PBE0": 2.49, "HISS": 2.53, "HSE06, relaxed": 2.19}, {"member": "cell 6, site 74 (In2SnZn)", "r²SCAN": 2.32, "HSE06": 2.31, "DD-PBE0": 2.65, "HISS": 2.91, "HSE06, relaxed": 2.35}, {"member": "cell 6, site 81 (In2GaZn)", "note": "Its defect led to a lower form of the cell.", "r²SCAN": 2.97, "HSE06": 2.93, "DD-PBE0": 3.27, "HISS": 3.52, "HSE06, relaxed": 2.97}], "agreement": {"margin": 0.05, "all methods": {"on_each_member's_sign": {"agree": 12, "disagree": 0}, "on_each_pair's_order": {"agree": 60, "disagree": 1, "too_close_to_tell": 5}}, "HSE06 against r²SCAN": {"on_each_member's_sign": {"agree": 12, "disagree": 0}, "on_each_pair's_order": {"agree": 61, "disagree": 0, "too_close_to_tell": 5}, "mean_difference": -0.0258, "mean_absolute_difference_as_percent_of_the_mean_size": 1.7, "mean_absolute_difference_in_changes_between_members_as_percent_of_their_mean_size": 14.0}, "DD-PBE0 against r²SCAN": {"on_each_member's_sign": {"agree": 12, "disagree": 0}, "on_each_pair's_order": {"agree": 60, "disagree": 0, "too_close_to_tell": 6}, "mean_difference": 0.325, "mean_absolute_difference_as_percent_of_the_mean_size": 11.0, "mean_absolute_difference_in_changes_between_members_as_percent_of_their_mean_size": 16.2}, "HISS against r²SCAN": {"on_each_member's_sign": {"agree": 12, "disagree": 0}, "on_each_pair's_order": {"agree": 60, "disagree": 1, "too_close_to_tell": 5}, "mean_difference": 0.589, "mean_absolute_difference_as_percent_of_the_mean_size": 20.0, "mean_absolute_difference_in_changes_between_members_as_percent_of_their_mean_size": 41.2}, "HSE06, relaxed against r²SCAN": {"on_each_member's_sign": {"agree": 12, "disagree": 0}, "on_each_pair's_order": {"agree": 61, "disagree": 0, "too_close_to_tell": 5}, "mean_difference": 0.00417, "mean_absolute_difference_as_percent_of_the_mean_size": 1.7, "mean_absolute_difference_in_changes_between_members_as_percent_of_their_mean_size": 14.2}}}, {"quantity": "the formation energy at charge −1, in eV", "methods_and_checks": ["Plane-wave PAW DFT, in periodic amorphous cells of 52 to 72 metal atoms that a learned potential quenched and r²SCAN relaxed. r²SCAN found the structures, and the hybrids are single points there. DD-PBE0 has 1/ε∞ of exact exchange, and HISS is a double range-separated hybrid. \"HSE06, relaxed\" is no single point, but has each structure converged again in HSE06. At each charge DFT relaxed starting structures about the site, and for a full shell that stayed there a learned potential proposed more. The lowest form at the site was taken, which needn't be the lowest in the cell. Where hops were searched, it then settled, step by step, into any lower minimum that it reaches with its electrons kept, either over less than 0.2 eV or, if that minimum is no hop away, by a way no higher than its lowest hop. Values are for the settled form unless they say otherwise. Only forms with the H on metal were searched, and a hydroxyl beside trapped electrons may lie lower, as one did by 1.1 eV in r²SCAN in a cell of amorphous SnO₂. Further electrons count as the defect's if a metal within 4.2 Å of the H has a good share of them, so their trap may be a new bond beside it. Some starts at −1 moved metals, an O or the H by 1 to 3 Å to make room for one, and how fast such a form arises is unknown. The learned potential followed up only the first round of those starts, and only where that gave a new or lower form. A formation energy has the Fermi level at the conduction edge, counts O from ½O₂ and H from ½H₂ at rest, and has Kumagai and Oba's correction for a charge's images. A level (q/q′) is the Fermi level at which those charges tie. Levels are counted from the same method's conduction edge in the perfect cell, with its atoms at rest, so a negative one is in the gap and a positive one in the band. A site that has no such form, as one that traps nothing, has no value. A random sample of defects was repeated, across some tens of amorphous oxides of In or Sn with various other cations. From each method's conduction edge, 136 levels lay on average 0.53 eV higher in r²SCAN than in the RPA with G₀W₀'s edge, and 0.38 higher in HSE06 (20 and 14% of G₀W₀'s gap). DD-PBE0's and HISS's differed from the RPA's by 2 and 4% of it (root mean squares), though their gaps are 19 and 23% wider. None of those was a one-electron level, or that of a hydroxyl's own search. Shallow forms may ionise in a larger cell. Nothing that this method gives for defects in this film has been checked against measurements. Against six measured amorphous oxides with Sn or Mg, HSE06's gaps were on average 31% too narrow, and HISS's and DD-PBE0's 12 and 15% off (root mean squares). What follows is of the same method in oxides of In, Ga and Zn alone. We found no measured thermodynamic level or formation energy of this defect in an amorphous film, so those and their trends with composition are unchecked. In crystalline ZnO, r²SCAN makes H on an O site a shallow donor, as is observed. Five of hydrogen's harmonic wavenumbers in crystalline ZnO and In₂O₃ were 5.3% from measured ones in r²SCAN (root mean square, with the stretches' anharmonicity taken out), which just misses our bar of 5%. This defect's two were 8% low and 5% high. HSE06's gap of amorphous InGaZnO₄ is 21% under measured ones, and DD-PBE0's and HISS's are 8 to 9% over."], "members": [{"member": "cell 1, site 135 (InSn2Zn)", "r²SCAN": 5.0, "HSE06": 4.49, "DD-PBE0": 4.16, "HISS": 4.32, "HSE06, relaxed": 4.45}, {"member": "cell 1, site 73 (In2GaZn)", "note": "Its trapped form is shallow in r²SCAN.", "r²SCAN": 5.17, "HSE06": 4.87, "DD-PBE0": 4.57, "HISS": 5.01, "HSE06, relaxed": 4.8}, {"member": "cell 2, site 144 (In3)", "note": "Its trapped form is shallow in r²SCAN.", "r²SCAN": 4.54, "HSE06": 4.14, "DD-PBE0": 3.82, "HISS": 4.11, "HSE06, relaxed": 4.06}, {"member": "cell 2, site 86 (In2Ga)", "note": "Its trapped form is shallow in r²SCAN.", "r²SCAN": 5.22, "HSE06": 4.87, "DD-PBE0": 4.56, "HISS": 5.0, "HSE06, relaxed": 4.81}, {"member": "cell 3, site 115 (InGaZn2)", "r²SCAN": 4.75, "HSE06": 4.36, "DD-PBE0": 4.03, "HISS": 4.29, "HSE06, relaxed": 4.3}, {"member": "cell 3, site 72 (Sn2Zn)", "r²SCAN": 4.07, "HSE06": 3.62, "DD-PBE0": 3.3, "HISS": 3.52, "HSE06, relaxed": 3.55}, {"member": "cell 4, site 111 (InGa2Zn)", "note": "Its trapped form is shallow in r²SCAN.", "r²SCAN": 5.9, "HSE06": 5.55, "DD-PBE0": 5.25, "HISS": 5.64, "HSE06, relaxed": 5.5}, {"member": "cell 4, site 74 (In2GaZn)", "note": "Its trapped form is shallow in r²SCAN.", "r²SCAN": 5.07, "HSE06": 4.61, "DD-PBE0": 4.29, "HISS": 4.54, "HSE06, relaxed": 4.58}, {"member": "cell 5, site 68 (InGaSn)", "r²SCAN": 4.73, "HSE06": 4.33, "DD-PBE0": 4.01, "HISS": 4.31, "HSE06, relaxed": 4.28}, {"member": "cell 5, site 96 (In2Sn)", "note": "Its trapped form is shallow in r²SCAN.", "r²SCAN": 4.42, "HSE06": 4.07, "DD-PBE0": 3.77, "HISS": 4.1, "HSE06, relaxed": 4.01}, {"member": "cell 6, site 74 (In2SnZn)", "note": "Its trapped form is shallow in r²SCAN.", "r²SCAN": 3.93, "HSE06": 3.57, "DD-PBE0": 3.24, "HISS": 3.52, "HSE06, relaxed": 3.53}, {"member": "cell 6, site 81 (In2GaZn)", "note": "Its defect led to a lower form of the cell. Its trapped form is shallow in r²SCAN.", "r²SCAN": 4.66, "HSE06": 4.34, "DD-PBE0": 4.04, "HISS": 4.42, "HSE06, relaxed": 4.28}], "agreement": {"margin": 0.05, "all methods": {"on_each_member's_sign": {"agree": 12, "disagree": 0}, "on_each_pair's_order": {"agree": 57, "disagree": 3, "too_close_to_tell": 6}}, "HSE06 against r²SCAN": {"on_each_member's_sign": {"agree": 12, "disagree": 0}, "on_each_pair's_order": {"agree": 61, "disagree": 0, "too_close_to_tell": 5}, "mean_difference": -0.387, "mean_absolute_difference_as_percent_of_the_mean_size": 8.1, "mean_absolute_difference_in_changes_between_members_as_percent_of_their_mean_size": 11.5}, "DD-PBE0 against r²SCAN": {"on_each_member's_sign": {"agree": 12, "disagree": 0}, "on_each_pair's_order": {"agree": 61, "disagree": 0, "too_close_to_tell": 5}, "mean_difference": -0.702, "mean_absolute_difference_as_percent_of_the_mean_size": 14.7, "mean_absolute_difference_in_changes_between_members_as_percent_of_their_mean_size": 13.4}, "HISS against r²SCAN": {"on_each_member's_sign": {"agree": 12, "disagree": 0}, "on_each_pair's_order": {"agree": 57, "disagree": 3, "too_close_to_tell": 6}, "mean_difference": -0.39, "mean_absolute_difference_as_percent_of_the_mean_size": 8.1, "mean_absolute_difference_in_changes_between_members_as_percent_of_their_mean_size": 29.4}, "HSE06, relaxed against r²SCAN": {"on_each_member's_sign": {"agree": 12, "disagree": 0}, "on_each_pair's_order": {"agree": 60, "disagree": 0, "too_close_to_tell": 6}, "mean_difference": -0.443, "mean_absolute_difference_as_percent_of_the_mean_size": 9.2, "mean_absolute_difference_in_changes_between_members_as_percent_of_their_mean_size": 10.8}}}, {"quantity": "the energy of filling the same site's vacancy from H₂, from charge 0 to +1, for each H and with electrons at the conduction edge, in eV", "methods_and_checks": ["Plane-wave PAW DFT, in periodic amorphous cells of 52 to 72 metal atoms that a learned potential quenched and r²SCAN relaxed. r²SCAN found the structures, and the hybrids are single points there. DD-PBE0 has 1/ε∞ of exact exchange, and HISS is a double range-separated hybrid. \"HSE06, relaxed\" is no single point, but has each structure converged again in HSE06. At each charge DFT relaxed starting structures about the site, and for a full shell that stayed there a learned potential proposed more. The lowest form at the site was taken, which needn't be the lowest in the cell. Where hops were searched, it then settled, step by step, into any lower minimum that it reaches with its electrons kept, either over less than 0.2 eV or, if that minimum is no hop away, by a way no higher than its lowest hop. Values are for the settled form unless they say otherwise. Only forms with the H on metal were searched, and a hydroxyl beside trapped electrons may lie lower, as one did by 1.1 eV in r²SCAN in a cell of amorphous SnO₂. Further electrons count as the defect's if a metal within 4.2 Å of the H has a good share of them, so their trap may be a new bond beside it. Some starts at −1 moved metals, an O or the H by 1 to 3 Å to make room for one, and how fast such a form arises is unknown. The learned potential followed up only the first round of those starts, and only where that gave a new or lower form. A formation energy has the Fermi level at the conduction edge, counts O from ½O₂ and H from ½H₂ at rest, and has Kumagai and Oba's correction for a charge's images. A level (q/q′) is the Fermi level at which those charges tie. Levels are counted from the same method's conduction edge in the perfect cell, with its atoms at rest, so a negative one is in the gap and a positive one in the band. A site that has no such form, as one that traps nothing, has no value. A random sample of defects was repeated, across some tens of amorphous oxides of In or Sn with various other cations. From each method's conduction edge, 136 levels lay on average 0.53 eV higher in r²SCAN than in the RPA with G₀W₀'s edge, and 0.38 higher in HSE06 (20 and 14% of G₀W₀'s gap). DD-PBE0's and HISS's differed from the RPA's by 2 and 4% of it (root mean squares), though their gaps are 19 and 23% wider. None of those was a one-electron level, or that of a hydroxyl's own search. Shallow forms may ionise in a larger cell. Nothing that this method gives for defects in this film has been checked against measurements. Against six measured amorphous oxides with Sn or Mg, HSE06's gaps were on average 31% too narrow, and HISS's and DD-PBE0's 12 and 15% off (root mean squares). What follows is of the same method in oxides of In, Ga and Zn alone. We found no measured thermodynamic level or formation energy of this defect in an amorphous film, so those and their trends with composition are unchecked. In crystalline ZnO, r²SCAN makes H on an O site a shallow donor, as is observed. Five of hydrogen's harmonic wavenumbers in crystalline ZnO and In₂O₃ were 5.3% from measured ones in r²SCAN (root mean square, with the stretches' anharmonicity taken out), which just misses our bar of 5%. This defect's two were 8% low and 5% high. HSE06's gap of amorphous InGaZnO₄ is 21% under measured ones, and DD-PBE0's and HISS's are 8 to 9% over."], "members": [{"member": "cell 1, site 135 (InSn2Zn)", "r²SCAN": -1.08, "HSE06": -0.83, "DD-PBE0": -0.51, "HISS": -0.63, "HSE06, relaxed": -0.79}, {"member": "cell 1, site 73 (In2GaZn)", "r²SCAN": -0.41, "HSE06": -0.24, "DD-PBE0": 0.09, "HISS": -0.04, "HSE06, relaxed": -0.19}, {"member": "cell 2, site 144 (In3)", "r²SCAN": -0.64, "HSE06": -0.44, "DD-PBE0": -0.13, "HISS": -0.34, "HSE06, relaxed": -0.42}, {"member": "cell 2, site 86 (In2Ga)", "r²SCAN": -0.22, "HSE06": 0.03, "DD-PBE0": 0.35, "HISS": 0.29, "HSE06, relaxed": 0.07}, {"member": "cell 3, site 115 (InGaZn2)", "r²SCAN": -1.3, "HSE06": -1.19, "DD-PBE0": -0.86, "HISS": -0.97, "HSE06, relaxed": -1.15}, {"member": "cell 3, site 72 (Sn2Zn)", "r²SCAN": -0.63, "HSE06": -0.32, "DD-PBE0": 0.02, "HISS": 0.02, "HSE06, relaxed": -0.28}, {"member": "cell 4, site 111 (InGa2Zn)", "r²SCAN": -0.71, "HSE06": -0.53, "DD-PBE0": -0.21, "HISS": -0.34, "HSE06, relaxed": -0.5}, {"member": "cell 4, site 74 (In2GaZn)", "note": "The bare vacancy is shallow in r²SCAN.", "r²SCAN": -1.14, "HSE06": -0.97, "DD-PBE0": -0.67, "HISS": -0.89, "HSE06, relaxed": -0.92}, {"member": "cell 5, site 68 (InGaSn)", "r²SCAN": -0.46, "HSE06": -0.23, "DD-PBE0": 0.1, "HISS": -0.02, "HSE06, relaxed": -0.18}, {"member": "cell 6, site 74 (In2SnZn)", "r²SCAN": -0.5, "HSE06": -0.26, "DD-PBE0": 0.06, "HISS": -0.06, "HSE06, relaxed": -0.2}], "agreement": {"margin": 0.05, "all methods": {"on_each_member's_sign": {"agree": 5, "disagree": 4, "too_close_to_tell": 1}, "on_each_pair's_order": {"agree": 37, "disagree": 2, "too_close_to_tell": 6}}, "HSE06 against r²SCAN": {"on_each_member's_sign": {"agree": 9, "disagree": 0, "too_close_to_tell": 1}, "on_each_pair's_order": {"agree": 41, "disagree": 0, "too_close_to_tell": 4}, "mean_difference": 0.211, "mean_absolute_difference_as_percent_of_the_mean_size": 29.8, "mean_absolute_difference_in_changes_between_members_as_percent_of_their_mean_size": 16.0}, "DD-PBE0 against r²SCAN": {"on_each_member's_sign": {"agree": 5, "disagree": 4, "too_close_to_tell": 1}, "on_each_pair's_order": {"agree": 40, "disagree": 0, "too_close_to_tell": 5}, "mean_difference": 0.533, "mean_absolute_difference_as_percent_of_the_mean_size": 75.2, "mean_absolute_difference_in_changes_between_members_as_percent_of_their_mean_size": 17.1}, "HISS against r²SCAN": {"on_each_member's_sign": {"agree": 6, "disagree": 1, "too_close_to_tell": 3}, "on_each_pair's_order": {"agree": 37, "disagree": 2, "too_close_to_tell": 6}, "mean_difference": 0.411, "mean_absolute_difference_as_percent_of_the_mean_size": 58.0, "mean_absolute_difference_in_changes_between_members_as_percent_of_their_mean_size": 32.0}, "HSE06, relaxed against r²SCAN": {"on_each_member's_sign": {"agree": 9, "disagree": 1}, "on_each_pair's_order": {"agree": 41, "disagree": 0, "too_close_to_tell": 4}, "mean_difference": 0.253, "mean_absolute_difference_as_percent_of_the_mean_size": 35.7, "mean_absolute_difference_in_changes_between_members_as_percent_of_their_mean_size": 16.4}}}, {"quantity": "the energy of filling the same site's vacancy from H₂, from charge +2 to +1, for each H and with electrons at the conduction edge, in eV", "methods_and_checks": ["Plane-wave PAW DFT, in periodic amorphous cells of 52 to 72 metal atoms that a learned potential quenched and r²SCAN relaxed. r²SCAN found the structures, and the hybrids are single points there. DD-PBE0 has 1/ε∞ of exact exchange, and HISS is a double range-separated hybrid. \"HSE06, relaxed\" is no single point, but has each structure converged again in HSE06. At each charge DFT relaxed starting structures about the site, and for a full shell that stayed there a learned potential proposed more. The lowest form at the site was taken, which needn't be the lowest in the cell. Where hops were searched, it then settled, step by step, into any lower minimum that it reaches with its electrons kept, either over less than 0.2 eV or, if that minimum is no hop away, by a way no higher than its lowest hop. Values are for the settled form unless they say otherwise. Only forms with the H on metal were searched, and a hydroxyl beside trapped electrons may lie lower, as one did by 1.1 eV in r²SCAN in a cell of amorphous SnO₂. Further electrons count as the defect's if a metal within 4.2 Å of the H has a good share of them, so their trap may be a new bond beside it. Some starts at −1 moved metals, an O or the H by 1 to 3 Å to make room for one, and how fast such a form arises is unknown. The learned potential followed up only the first round of those starts, and only where that gave a new or lower form. A formation energy has the Fermi level at the conduction edge, counts O from ½O₂ and H from ½H₂ at rest, and has Kumagai and Oba's correction for a charge's images. A level (q/q′) is the Fermi level at which those charges tie. Levels are counted from the same method's conduction edge in the perfect cell, with its atoms at rest, so a negative one is in the gap and a positive one in the band. A site that has no such form, as one that traps nothing, has no value. A random sample of defects was repeated, across some tens of amorphous oxides of In or Sn with various other cations. From each method's conduction edge, 136 levels lay on average 0.53 eV higher in r²SCAN than in the RPA with G₀W₀'s edge, and 0.38 higher in HSE06 (20 and 14% of G₀W₀'s gap). DD-PBE0's and HISS's differed from the RPA's by 2 and 4% of it (root mean squares), though their gaps are 19 and 23% wider. None of those was a one-electron level, or that of a hydroxyl's own search. Shallow forms may ionise in a larger cell. Nothing that this method gives for defects in this film has been checked against measurements. Against six measured amorphous oxides with Sn or Mg, HSE06's gaps were on average 31% too narrow, and HISS's and DD-PBE0's 12 and 15% off (root mean squares). What follows is of the same method in oxides of In, Ga and Zn alone. We found no measured thermodynamic level or formation energy of this defect in an amorphous film, so those and their trends with composition are unchecked. In crystalline ZnO, r²SCAN makes H on an O site a shallow donor, as is observed. Five of hydrogen's harmonic wavenumbers in crystalline ZnO and In₂O₃ were 5.3% from measured ones in r²SCAN (root mean square, with the stretches' anharmonicity taken out), which just misses our bar of 5%. This defect's two were 8% low and 5% high. HSE06's gap of amorphous InGaZnO₄ is 21% under measured ones, and DD-PBE0's and HISS's are 8 to 9% over."], "members": [{"member": "cell 1, site 135 (InSn2Zn)", "r²SCAN": 0.21, "HSE06": 0.0, "DD-PBE0": -0.36, "HISS": -0.54, "HSE06, relaxed": -0.01}, {"member": "cell 1, site 73 (In2GaZn)", "r²SCAN": -0.42, "HSE06": -0.5, "DD-PBE0": -0.85, "HISS": -0.83, "HSE06, relaxed": -0.54}, {"member": "cell 2, site 144 (In3)", "r²SCAN": 0.1, "HSE06": -0.11, "DD-PBE0": -0.47, "HISS": -0.74, "HSE06, relaxed": -0.15}, {"member": "cell 2, site 86 (In2Ga)", "r²SCAN": -1.1, "HSE06": -1.32, "DD-PBE0": -1.67, "HISS": -1.9, "HSE06, relaxed": -1.33}, {"member": "cell 3, site 115 (InGaZn2)", "r²SCAN": 0.14, "HSE06": 0.04, "DD-PBE0": -0.31, "HISS": -0.37, "HSE06, relaxed": -0.01}, {"member": "cell 3, site 72 (Sn2Zn)", "r²SCAN": 0.12, "HSE06": -0.23, "DD-PBE0": -0.6, "HISS": -1.05, "HSE06, relaxed": -0.25}, {"member": "cell 4, site 111 (InGa2Zn)", "r²SCAN": 0.35, "HSE06": 0.17, "DD-PBE0": -0.19, "HISS": -0.4, "HSE06, relaxed": 0.16}, {"member": "cell 4, site 74 (In2GaZn)", "r²SCAN": 0.7, "HSE06": 0.38, "DD-PBE0": 0.01, "HISS": -0.16, "HSE06, relaxed": 0.42}, {"member": "cell 5, site 68 (InGaSn)", "r²SCAN": 0.14, "HSE06": 0.11, "DD-PBE0": -0.23, "HISS": -0.19, "HSE06, relaxed": 0.07}, {"member": "cell 6, site 74 (In2SnZn)", "r²SCAN": 0.1, "HSE06": -0.29, "DD-PBE0": -0.66, "HISS": -1.0, "HSE06, relaxed": -0.32}], "agreement": {"margin": 0.05, "all methods": {"on_each_member's_sign": {"agree": 2, "disagree": 8}, "on_each_pair's_order": {"agree": 28, "disagree": 5, "too_close_to_tell": 12}}, "HSE06 against r²SCAN": {"on_each_member's_sign": {"agree": 5, "disagree": 3, "too_close_to_tell": 2}, "on_each_pair's_order": {"agree": 33, "disagree": 1, "too_close_to_tell": 11}, "mean_difference": -0.209, "mean_absolute_difference_as_percent_of_the_mean_size": 61.8, "mean_absolute_difference_in_changes_between_members_as_percent_of_their_mean_size": 28.5}, "DD-PBE0 against r²SCAN": {"on_each_member's_sign": {"agree": 2, "disagree": 7, "too_close_to_tell": 1}, "on_each_pair's_order": {"agree": 32, "disagree": 1, "too_close_to_tell": 12}, "mean_difference": -0.567, "mean_absolute_difference_as_percent_of_the_mean_size": 167.8, "mean_absolute_difference_in_changes_between_members_as_percent_of_their_mean_size": 30.7}, "HISS against r²SCAN": {"on_each_member's_sign": {"agree": 2, "disagree": 8}, "on_each_pair's_order": {"agree": 28, "disagree": 5, "too_close_to_tell": 12}, "mean_difference": -0.752, "mean_absolute_difference_as_percent_of_the_mean_size": 222.5, "mean_absolute_difference_in_changes_between_members_as_percent_of_their_mean_size": 64.9}, "HSE06, relaxed against r²SCAN": {"on_each_member's_sign": {"agree": 5, "disagree": 3, "too_close_to_tell": 2}, "on_each_pair's_order": {"agree": 33, "disagree": 1, "too_close_to_tell": 11}, "mean_difference": -0.23, "mean_absolute_difference_as_percent_of_the_mean_size": 68.0, "mean_absolute_difference_in_changes_between_members_as_percent_of_their_mean_size": 25.8}}}, {"quantity": "the barrier of the lowest hop found at charge +1 (from H on metal to a hydroxyl), in eV", "methods_and_checks": ["Plane-wave PAW DFT, in periodic amorphous cells of 52 to 72 metal atoms that a learned potential quenched and r²SCAN relaxed. r²SCAN found the structures, and the hybrids are single points there. DD-PBE0 has 1/ε∞ of exact exchange, and HISS is a double range-separated hybrid. \"HSE06, relaxed\" is no single point, but has each structure converged again in HSE06. At each charge DFT relaxed starting structures about the site, and for a full shell that stayed there a learned potential proposed more. The lowest form at the site was taken, which needn't be the lowest in the cell. Where hops were searched, it then settled, step by step, into any lower minimum that it reaches with its electrons kept, either over less than 0.2 eV or, if that minimum is no hop away, by a way no higher than its lowest hop. Values are for the settled form unless they say otherwise. Only forms with the H on metal were searched, and a hydroxyl beside trapped electrons may lie lower, as one did by 1.1 eV in r²SCAN in a cell of amorphous SnO₂. Further electrons count as the defect's if a metal within 4.2 Å of the H has a good share of them, so their trap may be a new bond beside it. Some starts at −1 moved metals, an O or the H by 1 to 3 Å to make room for one, and how fast such a form arises is unknown. The learned potential followed up only the first round of those starts, and only where that gave a new or lower form. A hop moves an O or H by over 1.5 Å to another site, or changes what an H is bonded to. It keeps any trapped electrons at every minimum and saddle on its way, and in r²SCAN has a barrier back of at least 0.15 eV. Its barrier is r²SCAN's highest saddle over the start, with no zero-point energy or correction for images. Where it has several, those within 0.1 eV of that one were tested too, and some lower ones, as where its prefactor is large. Its rate adds the waiting time over any of them that lengthens the wait by a quarter or more in some method. An untested one may still be the slowest. A rate is along that one way, and counts no time in any minimum but the start. A hop's end may fall further. A single hop may be undone, so these aren't the activation energies of diffusion. A hop is a site's lowest of its sort in r²SCAN, even where the defect would sooner ionise. A site has no value where none of that sort was converged, and may have none where its search suggests a lower one, so those that have one needn't be typical. Nor has it one in a method in which the hop is shallow, with a filled level at its start or a counted saddle over the conduction edge or within 0.3 eV of it. A random sample of defects was repeated, across some tens of amorphous oxides of In or Sn with various other cations. Against the RPA at the same structures, 227 barriers differed by 14% of their mean in r²SCAN, 8% in HSE06, 7% in DD-PBE0 and 18% in HISS (root mean squares). On average r²SCAN's were 7% lower, and HISS's 7% higher. The following tests are of the same methods in amorphous In–Ga–Zn oxides, and not in this film. Converged again in cells eight times as large, in r²SCAN at the lower cutoff, 61 barriers moved by 0.10 eV (root mean square; 12% of their mean), and most where the defect rearranges the film widely. Nine more had saddles whose filled level lay over r²SCAN's conduction edge or within 0.3 eV of it, and at least four of those ionised. Even with their electrons kept at the defect, the nine fell by 25% on average (17% in HSE06 at those structures), and two by over 75%. Nothing that this method gives for defects in this film has been checked against measurements. Against six measured amorphous oxides with Sn or Mg, HSE06's gaps were on average 31% too narrow, and HISS's and DD-PBE0's 12 and 15% off (root mean squares). What follows is of the same method in oxides of In, Ga and Zn alone. We found no measured barrier or rate that is known to be this defect's, so these values are unchecked. Models of films' anneals and transistors' drift that were built on like calculations have missed their tests against measurements."], "members": [{"member": "cell 1, site 135 (InSn2Zn)", "note": "In r²SCAN it would probably ionise first.", "r²SCAN": 1.83, "HSE06": 1.89, "DD-PBE0": 1.91, "HISS": 2.09, "HSE06, relaxed": 1.88}, {"member": "cell 1, site 73 (In2GaZn)", "r²SCAN": 1.47, "HSE06": 1.53, "DD-PBE0": 1.55, "HISS": 1.78, "HSE06, relaxed": 1.52}, {"member": "cell 2, site 144 (In3)", "r²SCAN": 1.16, "HSE06": 1.21, "DD-PBE0": 1.23, "HISS": 1.36, "HSE06, relaxed": 1.22}, {"member": "cell 2, site 86 (In2Ga)", "r²SCAN": 1.26, "HSE06": 1.18, "DD-PBE0": 1.2, "HISS": 1.3, "HSE06, relaxed": 1.18}, {"member": "cell 3, site 72 (Sn2Zn)", "r²SCAN": 1.11, "HSE06": 1.18, "DD-PBE0": 1.21, "HISS": 1.47, "HSE06, relaxed": 1.19}, {"member": "cell 4, site 111 (InGa2Zn)", "r²SCAN": 1.07, "HSE06": 1.14, "DD-PBE0": 1.16, "HISS": 1.38, "HSE06, relaxed": 1.14}, {"member": "cell 4, site 74 (In2GaZn)", "r²SCAN": 1.12, "HSE06": 1.16, "DD-PBE0": 1.18, "HISS": 1.28, "HSE06, relaxed": 1.15}, {"member": "cell 5, site 68 (InGaSn)", "r²SCAN": 1.07, "HSE06": 1.02, "DD-PBE0": 1.03, "HISS": 1.14, "HSE06, relaxed": 1.02}, {"member": "cell 6, site 74 (In2SnZn)", "r²SCAN": 0.95, "HSE06": 1.0, "DD-PBE0": 1.02, "HISS": 1.23, "HSE06, relaxed": 1.01}, {"member": "cell 6, site 81 (In2GaZn)", "note": "Its defect led to a lower form of the cell.", "r²SCAN": 1.65, "HSE06": 1.85, "DD-PBE0": 1.87, "HISS": 2.18, "HSE06, relaxed": 1.84}], "agreement": {"margin": 0.05, "all methods": {"on_each_member's_sign": {"agree": 10, "disagree": 0}, "on_each_pair's_order": {"agree": 29, "disagree": 5, "too_close_to_tell": 11}}, "HSE06 against r²SCAN": {"on_each_member's_sign": {"agree": 10, "disagree": 0}, "on_each_pair's_order": {"agree": 31, "disagree": 0, "too_close_to_tell": 14}, "mean_difference": 0.047, "mean_absolute_difference_as_percent_of_the_mean_size": 5.8, "mean_absolute_difference_in_changes_between_members_as_percent_of_their_mean_size": 24.5}, "DD-PBE0 against r²SCAN": {"on_each_member's_sign": {"agree": 10, "disagree": 0}, "on_each_pair's_order": {"agree": 31, "disagree": 0, "too_close_to_tell": 14}, "mean_difference": 0.067, "mean_absolute_difference_as_percent_of_the_mean_size": 6.9, "mean_absolute_difference_in_changes_between_members_as_percent_of_their_mean_size": 25.5}, "HISS against r²SCAN": {"on_each_member's_sign": {"agree": 10, "disagree": 0}, "on_each_pair's_order": {"agree": 29, "disagree": 5, "too_close_to_tell": 11}, "mean_difference": 0.252, "mean_absolute_difference_as_percent_of_the_mean_size": 19.9, "mean_absolute_difference_in_changes_between_members_as_percent_of_their_mean_size": 52.1}, "HSE06, relaxed against r²SCAN": {"on_each_member's_sign": {"agree": 10, "disagree": 0}, "on_each_pair's_order": {"agree": 31, "disagree": 0, "too_close_to_tell": 14}, "mean_difference": 0.046, "mean_absolute_difference_as_percent_of_the_mean_size": 5.7, "mean_absolute_difference_in_changes_between_members_as_percent_of_their_mean_size": 24.7}}}, {"quantity": "the barrier of the lowest hop found at charge +1 (H moves among the metals), in eV", "methods_and_checks": ["Plane-wave PAW DFT, in periodic amorphous cells of 52 to 72 metal atoms that a learned potential quenched and r²SCAN relaxed. r²SCAN found the structures, and the hybrids are single points there. DD-PBE0 has 1/ε∞ of exact exchange, and HISS is a double range-separated hybrid. \"HSE06, relaxed\" is no single point, but has each structure converged again in HSE06. At each charge DFT relaxed starting structures about the site, and for a full shell that stayed there a learned potential proposed more. The lowest form at the site was taken, which needn't be the lowest in the cell. Where hops were searched, it then settled, step by step, into any lower minimum that it reaches with its electrons kept, either over less than 0.2 eV or, if that minimum is no hop away, by a way no higher than its lowest hop. Values are for the settled form unless they say otherwise. Only forms with the H on metal were searched, and a hydroxyl beside trapped electrons may lie lower, as one did by 1.1 eV in r²SCAN in a cell of amorphous SnO₂. Further electrons count as the defect's if a metal within 4.2 Å of the H has a good share of them, so their trap may be a new bond beside it. Some starts at −1 moved metals, an O or the H by 1 to 3 Å to make room for one, and how fast such a form arises is unknown. The learned potential followed up only the first round of those starts, and only where that gave a new or lower form. A hop moves an O or H by over 1.5 Å to another site, or changes what an H is bonded to. It keeps any trapped electrons at every minimum and saddle on its way, and in r²SCAN has a barrier back of at least 0.15 eV. Its barrier is r²SCAN's highest saddle over the start, with no zero-point energy or correction for images. Where it has several, those within 0.1 eV of that one were tested too, and some lower ones, as where its prefactor is large. Its rate adds the waiting time over any of them that lengthens the wait by a quarter or more in some method. An untested one may still be the slowest. A rate is along that one way, and counts no time in any minimum but the start. A hop's end may fall further. A single hop may be undone, so these aren't the activation energies of diffusion. A hop is a site's lowest of its sort in r²SCAN, even where the defect would sooner ionise. A site has no value where none of that sort was converged, and may have none where its search suggests a lower one, so those that have one needn't be typical. Nor has it one in a method in which the hop is shallow, with a filled level at its start or a counted saddle over the conduction edge or within 0.3 eV of it. A random sample of defects was repeated, across some tens of amorphous oxides of In or Sn with various other cations. Against the RPA at the same structures, 227 barriers differed by 14% of their mean in r²SCAN, 8% in HSE06, 7% in DD-PBE0 and 18% in HISS (root mean squares). On average r²SCAN's were 7% lower, and HISS's 7% higher. The following tests are of the same methods in amorphous In–Ga–Zn oxides, and not in this film. Converged again in cells eight times as large, in r²SCAN at the lower cutoff, 61 barriers moved by 0.10 eV (root mean square; 12% of their mean), and most where the defect rearranges the film widely. Nine more had saddles whose filled level lay over r²SCAN's conduction edge or within 0.3 eV of it, and at least four of those ionised. Even with their electrons kept at the defect, the nine fell by 25% on average (17% in HSE06 at those structures), and two by over 75%. Nothing that this method gives for defects in this film has been checked against measurements. Against six measured amorphous oxides with Sn or Mg, HSE06's gaps were on average 31% too narrow, and HISS's and DD-PBE0's 12 and 15% off (root mean squares). What follows is of the same method in oxides of In, Ga and Zn alone. We found no measured barrier or rate that is known to be this defect's, so these values are unchecked. Models of films' anneals and transistors' drift that were built on like calculations have missed their tests against measurements."], "members": [{"member": "cell 2, site 86 (In2Ga)", "r²SCAN": 1.91, "HSE06": 2.02, "DD-PBE0": 2.03, "HISS": 2.25, "HSE06, relaxed": 2.02}, {"member": "cell 3, site 72 (Sn2Zn)", "r²SCAN": 1.53, "HSE06": 1.51, "DD-PBE0": 1.52, "HISS": 1.63, "HSE06, relaxed": 1.51}, {"member": "cell 4, site 111 (InGa2Zn)", "r²SCAN": 1.64, "HSE06": 1.71, "DD-PBE0": 1.72, "HISS": 1.81, "HSE06, relaxed": 1.7}, {"member": "cell 4, site 74 (In2GaZn)", "r²SCAN": 0.64, "HSE06": 0.67, "DD-PBE0": 0.68, "HISS": 0.76, "HSE06, relaxed": 0.67}, {"member": "cell 5, site 68 (InGaSn)", "r²SCAN": 2.19, "HSE06": 2.12, "DD-PBE0": 2.13, "HISS": 2.17, "HSE06, relaxed": 2.12}, {"member": "cell 5, site 96 (In2Sn)", "r²SCAN": 0.94, "HSE06": 0.98, "DD-PBE0": 0.99, "HISS": 1.17, "HSE06, relaxed": 0.97}, {"member": "cell 6, site 74 (In2SnZn)", "r²SCAN": 0.86, "HSE06": 0.9, "DD-PBE0": 0.91, "HISS": 0.99, "HSE06, relaxed": 0.9}, {"member": "cell 6, site 81 (In2GaZn)", "note": "Its defect led to a lower form of the cell.", "r²SCAN": 2.24, "HSE06": 2.21, "DD-PBE0": 2.21, "HISS": 2.21, "HSE06, relaxed": 2.18}], "agreement": {"margin": 0.05, "all methods": {"on_each_member's_sign": {"agree": 8, "disagree": 0}, "on_each_pair's_order": {"agree": 25, "disagree": 1, "too_close_to_tell": 2}}, "HSE06 against r²SCAN": {"on_each_member's_sign": {"agree": 8, "disagree": 0}, "on_each_pair's_order": {"agree": 27, "disagree": 0, "too_close_to_tell": 1}, "mean_difference": 0.0213, "mean_absolute_difference_as_percent_of_the_mean_size": 3.4, "mean_absolute_difference_in_changes_between_members_as_percent_of_their_mean_size": 9.3}, "DD-PBE0 against r²SCAN": {"on_each_member's_sign": {"agree": 8, "disagree": 0}, "on_each_pair's_order": {"agree": 27, "disagree": 0, "too_close_to_tell": 1}, "mean_difference": 0.03, "mean_absolute_difference_as_percent_of_the_mean_size": 3.7, "mean_absolute_difference_in_changes_between_members_as_percent_of_their_mean_size": 9.6}, "HISS against r²SCAN": {"on_each_member's_sign": {"agree": 8, "disagree": 0}, "on_each_pair's_order": {"agree": 25, "disagree": 1, "too_close_to_tell": 2}, "mean_difference": 0.13, "mean_absolute_difference_as_percent_of_the_mean_size": 9.5, "mean_absolute_difference_in_changes_between_members_as_percent_of_their_mean_size": 19.5}, "HSE06, relaxed against r²SCAN": {"on_each_member's_sign": {"agree": 8, "disagree": 0}, "on_each_pair's_order": {"agree": 27, "disagree": 0, "too_close_to_tell": 1}, "mean_difference": 0.015, "mean_absolute_difference_as_percent_of_the_mean_size": 3.5, "mean_absolute_difference_in_changes_between_members_as_percent_of_their_mean_size": 9.8}}}]}